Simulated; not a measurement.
{"formula": "Sn3GeTe4", "space_group": "P4/mmm", "property": "phonon-limited electrical resistivity", "method": {"name": "An attempt at harmonic phonons and their coupling to the electrons by linear response in r²SCAN, without spin–orbit coupling", "program": "dft", "known_error": "In our tests, several metals that have been made had an imaginary phonon in PBEsol, and of the 48 that didn't, three had one in r²SCAN."}, "notes": ["The second relaxation and the linear response have no dispersion forces."], "caution": "The crystal's structure or ground state is in some doubt; see the notes after the results.", "values": {"resistivity_300K_microohm_cm": null}, "structure": {"cell": {"a": 4.416, "c": 12.463}, "sites": [["Sn", "1a", 0, 0, 0], ["Sn", "2h", 0.5, 0.5, 0.2531], ["Ge", "1b", 0, 0, 0.5], ["Te", "1c", 0.5, 0.5, 0], ["Te", "1d", 0.5, 0.5, 0.5], ["Te", "2g", 0, 0, 0.2581]], "relaxed_in": "r²SCAN+rVV10", "starting_structure": "a calculated one from the Alexandria database"}, "ground_state": {"method": "r²SCAN+rVV10", "program": "dft", "energy_above_hull_meV_per_atom": 31, "magnetic_order": "none"}, "notes_on_the_results": {"notes": ["No value is given. In r²SCAN it has an imaginary harmonic phonon, of 12.6i meV at Γ. The crystal may distort, or be held by its atoms' own motion, or the functional may be wrong. Over the two modes of that frequency, Ge has 77% of the atoms' mean square displacement and Te 22%. That displacement is 100% in the plane of a and b. Of the mean square motion between Ge and its nearest neighbours (Te), 40% is along the bonds and the rest across them. For the linear response, the crystal was first relaxed again in r²SCAN, where its volume is 1.8% larger.", "The remaining notes are on the crystal's structure and ground state.", "The ground state's bands, in r²SCAN+rVV10, touch or overlap only slightly, and that functional can close a real gap."]}, "run_times": {"this_property": ["r²SCAN single point (8 atoms, 36 k-points): 4 s on 4 vCPUs (AMD EPYC).", "r²SCAN relaxation, 2 runs (8 atoms): 11 s (144 k-points, 4 steps) and 26 s (100 k-points, 5 steps) on 4 vCPUs.", "r²SCAN relaxation (8 atoms, 384 k-points, 4 steps): 17 s on 16 vCPUs (Intel Xeon).", "r²SCAN DFPT electron–phonon coupling with its ground state, Boltzmann resistivity and Eliashberg equations, stopped early after an imaginary phonon (8 atoms, 243 k-points, 9-point q-mesh): 3.2 min on 60 vCPUs (Intel Xeon).", "Together these used 3.3 vCPU-hours."]}}